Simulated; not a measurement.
{"film": "amorphous HfSiO₄", "guest": "Sb", "method": "Plane-wave PAW DFT in our DFT code, at Γ, in fixed periodic cells with one added atom of the guest. Many starts were proposed by a learned potential, and r²SCAN found every structure here, with a cutoff of 330 eV, coarse grids and a held total spin. Energies are single points at those structures, with a free spin and the program's search for lower electronic states, in r²SCAN, r²SCAN+rVV10 and PBEsol at 570 eV, and in HSE06 and DD-PBE0 at 510 eV. (The cutoffs are smooth, and the program's warnings quote their upper ends, 10% higher.) Another method may prefer another site, spin or path than r²SCAN's. DD-PBE0 is PBE0 with 1/ε∞ of exact exchange, here 0.33. A full shell with a wide gap was tested for a magnetic state only in r²SCAN. There is no spin–orbit coupling, and no thermal or zero-point term. A cell's highest filled and lowest empty Kohn–Sham levels are given where they lie at the guest, shifted for its images, which can put them outside the gap.", "cells": "The film is modelled by 6 periodic cells, with no surface, which were chosen from 8 for a low energy, a wide gap and few dangling bonds. First the learned potential PET-MAD-S 1.6 quenched them from the melt at a median rate of about 70 K/ps, with springs to keep hot anions from pairing. r²SCAN, in an earlier build of our DFT code, then aged each by keeping whichever of over 100 local disturbances lowered it, and r²SCAN+rVV10 relaxed it to zero stress. This record uses 3 of them.", "check_against_measurements": "We found no measured energy of solution or charge level to check these against. Ten ions' bonds in silica, two silicate glasses and As₂Se₃ were a mean of 3.7% from those in X-ray absorption, and mostly too long, which missed our mark of 3%. The measured ions have compensating charges nearby, which these lack, and six are in a glass of another composition.", "known_errors": "Cells scatter by a median 0.14 eV, and in 10 trials another seed's first search moved the stablest energy by a mean of 0.15 eV (each about 6% of a typical one), and at worst by 0.65 eV. In cells four times as large, 9 energies at charge +1 moved by a mean of 0.02 eV (about 1%), 16 at +2 by 0.10 eV (2%), and 10 at higher charges by 0.25 eV (5%), and at worst by 0.53 eV. About a tenth of charged sites have a potential that is centred away from the guest, and can be further off. VASP's r²SCAN, at the same structures, differed from 21 energies of solution by a mean of 0.04 eV (1.5%). A search twice as hard found a site over 0.1 eV lower for 16 of 81 charges, and ended that much higher for 3. Real films have rarer and deeper sites, and other defects, than a few small cells do, and their density may differ.", "film_alone": {"atoms_in_a_cell": {"Hf": 18, "O": 72, "Si": 18}, "density_g_per_cm3": 5.52, "r²SCAN_permittivity_at_Γ_as_a_median_of_three_cells": {"static": 8.7, "optical": 3.03}, "gap_at_Γ_eV": {"r²SCAN": 4.81, "r²SCAN+rVV10": 4.77, "PBEsol": 4.25, "HSE06": 5.96, "DD-PBE0": 7.52}}, "definitions": "An energy of solution is that of moving one atom from its own crystal (rhombohedral Sb, relaxed in each semilocal method on a dense mesh), or from the vacuum, to the lowest site found in a cell. Any electrons go to or from the middle of that method's gap. A real contact sets another Fermi level, and each eV higher adds the charge × 1 eV, so a negative energy needn't mean that the metal dissolves. A charge is the whole cell's, and needn't be the guest's oxidation state. Its images are corrected by Kumagai and Oba's scheme. Charges from −1 to +4 were tried. A learned potential relaxed over 100 starts in a cell, in its voids and its bonds, and at each charge r²SCAN relaxed the lowest few and some others. In cell 1 r²SCAN also started from low sites found there for Hf, Ga and Rh. In cell 2 r²SCAN also started from low sites found there for Nb, Au and Pt. In cell 3 r²SCAN also started from low sites found there for V, Mg and Sc. The guest replaces no atom, so a slow reaction with the film could end lower. A charge has values only if r²SCAN leaves no loose electron, hole or spin in the film in at least half of the cells, though the film's own bonds may take up or give a pair of electrons. A level under 0 or over the gap lies in a band. Two of the film's atoms count as bonded up to 0.33 Å over their covalent radii's sum, unless both are Si, Ge, B or P and they share two or more N, O or C neighbours. A bond is listed as broken or made only if their distance also changes by over 0.5 Å, and a metal's contacts with metals, Si or Ge aren't listed.", "stablest_charge_at_mid-gap": {"r²SCAN": "+3", "r²SCAN+rVV10": "+3", "PBEsol": "+3", "HSE06": "+3", "DD-PBE0": "+3"}, "its_mean_energy_of_solution_eV": {"from_its_crystal": {"r²SCAN": 1.6, "r²SCAN+rVV10": 1.35, "PBEsol": 1.44}, "from_the_free_atom": {"r²SCAN": -0.94, "r²SCAN+rVV10": -1.44, "PBEsol": -1.66, "HSE06": -1.39, "DD-PBE0": -1.69}}, "references'_moments_μB": {"the_free_atom": 3.0}, "mean_charge_levels_over_the_valence_edge_eV": {"r²SCAN": {"+4/+3": -0.59, "+3/+1": 2.45, "+1/0": 3.09, "0/−1": 3.22}, "r²SCAN+rVV10": {"+4/+3": -0.6, "+3/+1": 2.44, "+1/0": 3.07, "0/−1": 3.19}, "PBEsol": {"+4/+3": -0.79, "+3/+1": 2.2, "+1/−1": 2.88}, "HSE06": {"+4/+3": 0.09, "+3/+1": 3.25, "+1/0": 3.97, "0/−1": 4.0}, "DD-PBE0": {"+4/+3": 0.93, "+3/+1": 4.14, "+1/0": 4.85, "0/−1": 4.9}}, "methods_agree_on": {"the_stablest_charge": true, "the_sign_from_its_crystal": true, "the_sign_from_the_free_atom": true}, "by_charge": {"−1": {"mean_from_its_crystal_eV": {"r²SCAN": 3.18, "r²SCAN+rVV10": 2.94, "PBEsol": 3.1}, "mean_from_the_free_atom_eV": {"r²SCAN": 0.64, "r²SCAN+rVV10": 0.15, "PBEsol": 0.0, "HSE06": 1.15, "DD-PBE0": 1.29}, "r²SCAN_lowest_sites": {"cell 1": {"from_its_crystal_eV": 3.27, "charge_correction_in_that_eV": 0.05, "film's_bonds_changed": {"broken": {"Hf–O": 2, "Si–O": 2}, "made": {"Hf–O": 4, "Si–O": 1}}, "neighbours_Å": "O 2.18, Si 2.52", "guest's_Bader_charge_e": 0.26, "cell's_moment_μB": 0, "highest_filled_level": {"over_the_film's_valence_edge_eV": 3.19, "share_on_the_guest": 0.55}, "lowest_empty_level": {"over_the_film's_valence_edge_eV": 4.87, "share_on_the_guest": 0.41}, "atoms_within_3.6_Å_of_the_guest_xyz": "O -1.51 -0.39 1.52; Si -0.08 2.41 0.73; O -2.32 -1.53 -0.61; O 0.75 0.22 -2.95; Hf 0.00 -1.10 2.94; Si -2.43 -1.86 1.06; O 1.13 2.54 1.81; O 2.64 -1.05 -1.84; O 0.20 3.47 -0.48; O 1.90 -0.40 3.00; O 2.91 -1.93 0.77"}, "cell 2": {"from_its_crystal_eV": 3.18, "charge_correction_in_that_eV": 0.12, "film's_bonds_changed": {"broken": {"Hf–O": 1}}, "neighbours_Å": "O 2.18, O 2.54, Hf 2.88, Hf 3.17, Hf 3.25", "guest's_Bader_charge_e": -0.22, "cell's_moment_μB": 0, "highest_filled_level": {"over_the_film's_valence_edge_eV": 2.75, "share_on_the_guest": 0.5}, "atoms_within_3.6_Å_of_the_guest_xyz": "O 1.88 1.06 -0.35; O -1.86 -1.25 1.20; Hf -0.30 -1.42 2.48; O -0.79 -2.62 -1.33; Hf -1.60 -1.11 -2.51; Hf 1.14 -3.02 -0.34; O -2.11 2.31 -0.94; O 2.81 -1.66 0.27; Si 2.15 2.45 0.50; Si -3.21 -0.71 0.56; O -3.11 -0.61 -1.07; Hf 3.03 -0.52 -1.35; O 0.33 2.58 -2.16; O -1.41 0.77 -2.99; O 1.05 -2.68 1.80; O 1.58 -0.46 2.98; Si -1.23 2.22 -2.34; O 1.83 -0.11 -3.01"}, "cell 3": {"from_its_crystal_eV": 3.1, "charge_correction_in_that_eV": 0.18, "film's_bonds_changed": {"broken": {"Hf–O": 1}}, "neighbours_Å": "O 2.28, Hf 2.80, Hf 3.03", "guest's_Bader_charge_e": -0.15, "cell's_moment_μB": 0, "highest_filled_level": {"over_the_film's_valence_edge_eV": 2.77, "share_on_the_guest": 0.51}, "lowest_empty_level": {"over_the_film's_valence_edge_eV": 4.65, "share_on_the_guest": 0.45}, "atoms_within_3.6_Å_of_the_guest_xyz": "O -1.12 -1.55 -1.25; Hf -2.57 -1.06 0.33; Hf -1.83 0.17 -2.40; Hf 1.31 1.86 -2.00; O 2.71 0.42 -1.60; O 0.89 -1.68 2.59; O 0.40 3.14 -0.73; O -1.77 -1.24 2.53; O -0.24 1.73 2.84; O -1.85 2.73 0.51; O -0.56 1.75 -2.86; O -3.28 0.07 -1.04"}}}, "0": {"mean_from_its_crystal_eV": {"r²SCAN": 2.37, "r²SCAN+rVV10": 2.14, "PBEsol": 2.53}, "mean_from_the_free_atom_eV": {"r²SCAN": -0.17, "r²SCAN+rVV10": -0.65, "PBEsol": -0.57, "HSE06": 0.13, "DD-PBE0": 0.15}, "r²SCAN_lowest_sites": {"cell 1": {"from_its_crystal_eV": 2.43, "film's_bonds_changed": {"broken": {"Si–O": 1}, "made": {"Hf–O": 1}}, "neighbours_Å": "O 2.27, Si 2.56", "guest's_Bader_charge_e": 0.65, "cell's_moment_μB": 1.0, "guest's_Hirshfeld_moment_μB": 0.75, "highest_filled_level": {"over_the_film's_valence_edge_eV": 2.09, "share_on_the_guest": 0.67}, "lowest_empty_level": {"over_the_film's_valence_edge_eV": 3.84, "share_on_the_guest": 0.63}, "atoms_within_3.6_Å_of_the_guest_xyz": "O -1.28 -0.57 1.79; Si -0.39 2.30 1.05; O 0.72 0.01 -2.59; O -2.17 -1.96 -0.26; O 1.31 -0.33 2.91; Si -2.17 -1.96 1.37; O 0.96 2.44 1.95; O 2.63 -1.23 -1.51; O -1.15 1.84 -2.54; O -0.45 3.44 -0.09; Si -0.55 0.62 -3.40; O -1.70 2.37 2.00"}, "cell 2": {"from_its_crystal_eV": 2.45, "film's_bonds_changed": {"broken": {"Hf–O": 4}, "made": {"Hf–O": 2}}, "neighbours_Å": "O 2.32, O 2.36, Hf 2.89", "guest's_Bader_charge_e": 0.39, "cell's_moment_μB": 1.0, "guest's_Hirshfeld_moment_μB": 0.68, "highest_filled_level": {"over_the_film's_valence_edge_eV": 2.46, "share_on_the_guest": 0.6}, "lowest_empty_level": {"over_the_film's_valence_edge_eV": 3.91, "share_on_the_guest": 0.53}, "atoms_within_3.6_Å_of_the_guest_xyz": "O -1.80 1.26 -0.73; O 1.46 -1.84 -0.29; Hf -2.42 -0.78 -1.39; O -0.16 -2.05 2.05; O 1.20 2.90 -0.09; O -1.31 1.23 2.66; Hf 0.00 -3.18 0.49; Si 1.48 -2.33 -1.83; O 2.69 1.43 1.34; O 1.19 -1.20 -2.90"}, "cell 3": {"from_its_crystal_eV": 2.23, "film's_bonds_changed": {"broken": {"Hf–O": 5}, "made": {"Hf–O": 1}}, "neighbours_Å": "O 2.28, O 2.32", "guest's_Bader_charge_e": 0.27, "cell's_moment_μB": 1.0, "guest's_Hirshfeld_moment_μB": 0.72, "highest_filled_level": {"over_the_film's_valence_edge_eV": 2.33, "share_on_the_guest": 0.65}, "lowest_empty_level": {"over_the_film's_valence_edge_eV": 3.87, "share_on_the_guest": 0.59}, "atoms_within_3.6_Å_of_the_guest_xyz": "O 1.50 0.64 -1.59; O -1.18 -0.69 1.87; Hf -0.62 -2.65 1.44; Hf 0.02 1.84 -2.47; O 0.52 2.07 2.50; Si 3.04 0.63 -1.06; O -3.15 -0.53 -1.07"}}}, "+1": {"mean_from_its_crystal_eV": {"r²SCAN": 1.69, "r²SCAN+rVV10": 1.45, "PBEsol": 1.59}, "mean_from_the_free_atom_eV": {"r²SCAN": -0.85, "r²SCAN+rVV10": -1.34, "PBEsol": -1.51, "HSE06": -0.85, "DD-PBE0": -0.93}, "r²SCAN_lowest_sites": {"cell 1": {"from_its_crystal_eV": 1.51, "charge_correction_in_that_eV": 0.15, "film's_bonds_changed": {"broken": {"Hf–O": 4, "Si–O": 2}, "made": {"Hf–O": 4}}, "neighbours_Å": "O 2.03, O 2.04, Si 2.65, O 2.65", "guest's_Bader_charge_e": 1.51, "cell's_moment_μB": 0, "highest_filled_level": {"over_the_film's_valence_edge_eV": 1.27, "share_on_the_guest": 0.38}, "atoms_within_3.6_Å_of_the_guest_xyz": "O -1.41 0.78 1.24; O 0.70 1.80 -0.66; Si 1.65 -0.17 2.06; O 1.85 -1.52 -1.13; O 0.30 -2.73 0.73; O -2.74 -1.41 -0.53; Si -1.45 2.21 1.96; Si 0.17 3.28 -0.35; O -0.14 -0.79 -3.25; O 2.72 -1.39 1.60; O -2.44 0.32 -2.48; O -0.71 3.30 1.02"}, "cell 2": {"from_its_crystal_eV": 1.84, "charge_correction_in_that_eV": 0.2, "film's_bonds_changed": {"broken": {"Hf–O": 4}, "made": {"Hf–O": 3}}, "neighbours_Å": "O 2.13, O 2.24, O 2.60, Hf 3.06", "guest's_Bader_charge_e": 0.95, "cell's_moment_μB": 0, "highest_filled_level": {"over_the_film's_valence_edge_eV": 1.25, "share_on_the_guest": 0.47}, "lowest_empty_level": {"over_the_film's_valence_edge_eV": 3.64, "share_on_the_guest": 0.47}, "atoms_within_3.6_Å_of_the_guest_xyz": "O -0.01 -1.64 1.36; O 1.40 -1.49 -0.91; O -1.62 1.47 -1.41; O -1.24 1.41 2.02; Hf 0.03 -3.04 -0.13; Hf -2.34 -0.52 -1.90; O 1.87 0.03 2.68; O 2.78 1.63 0.76; O 1.27 3.00 -0.75; Si 1.47 -2.07 -2.43"}, "cell 3": {"from_its_crystal_eV": 1.71, "charge_correction_in_that_eV": 0.17, "film's_bonds_changed": {"broken": {"Hf–O": 1}}, "neighbours_Å": "O 2.20, O 2.21, O 2.49", "guest's_Bader_charge_e": 0.84, "cell's_moment_μB": 0, "highest_filled_level": {"over_the_film's_valence_edge_eV": 2.29, "share_on_the_guest": 0.63}, "lowest_empty_level": {"over_the_film's_valence_edge_eV": 4.47, "share_on_the_guest": 0.41}, "atoms_within_3.6_Å_of_the_guest_xyz": "O -1.48 -1.41 0.82; O 0.06 1.27 1.81; O 0.99 -0.13 -2.28; O 2.71 0.93 -0.56; Si 2.53 -0.16 -1.76; Hf -0.33 1.11 -3.18; Si 1.01 0.93 3.12; Si -2.73 -1.10 1.82"}}}, "+2": {"mean_from_its_crystal_eV": {"r²SCAN": 1.74, "r²SCAN+rVV10": 1.51, "PBEsol": 1.78}, "mean_from_the_free_atom_eV": {"r²SCAN": -0.8, "r²SCAN+rVV10": -1.28, "PBEsol": -1.32, "HSE06": -1.03, "DD-PBE0": -1.23}, "r²SCAN_lowest_sites": {"cell 1": {"from_its_crystal_eV": 1.91, "charge_correction_in_that_eV": 0.76, "film's_bonds_changed": {"made": {"Hf–O": 1}}, "neighbours_Å": "O 2.11, O 2.16, O 2.53", "guest's_Bader_charge_e": 1.48, "cell's_moment_μB": 1.0, "guest's_Hirshfeld_moment_μB": 0.75, "highest_filled_level": {"over_the_film's_valence_edge_eV": 0.97, "share_on_the_guest": 0.67}, "lowest_empty_level": {"over_the_film's_valence_edge_eV": 2.77, "share_on_the_guest": 0.66}, "atoms_within_3.6_Å_of_the_guest_xyz": "O -1.34 0.22 -1.61; O -0.92 1.76 0.85; O 0.15 -1.79 -1.78; O 0.57 0.81 2.81; Si -1.00 -1.04 -2.65; Si -0.79 1.64 2.51; O 3.14 0.40 0.15; O 0.01 2.47 -2.32; O 1.67 3.08 -0.39; O 2.53 1.34 -2.15"}, "cell 2": {"from_its_crystal_eV": 1.41, "charge_correction_in_that_eV": 0.54, "film's_bonds_changed": {"broken": {"Hf–O": 5}, "made": {"Hf–O": 2}}, "neighbours_Å": "O 2.06, O 2.28, O 2.30", "guest's_Bader_charge_e": 1.46, "cell's_moment_μB": 1.0, "guest's_Hirshfeld_moment_μB": 0.72, "highest_filled_level": {"over_the_film's_valence_edge_eV": 1.76, "share_on_the_guest": 0.64}, "lowest_empty_level": {"over_the_film's_valence_edge_eV": 3.47, "share_on_the_guest": 0.61}, "atoms_within_3.6_Å_of_the_guest_xyz": "O -1.50 -1.39 -0.25; O -1.91 1.21 -0.34; O 1.08 -2.01 -0.27; O 0.99 2.59 -0.29; O 2.30 1.29 1.42; O -0.46 -2.20 2.22; Si 1.03 -2.52 -1.81; Hf -3.14 -0.43 -0.83; Hf -0.48 -3.20 0.59; O -1.65 1.11 2.64; O 0.88 -1.38 -2.91; Si 2.52 2.30 0.17"}, "cell 3": {"from_its_crystal_eV": 1.89, "charge_correction_in_that_eV": 0.74, "film's_bonds_changed": {"broken": {"Hf–O": 1}, "made": {"Hf–O": 1}}, "neighbours_Å": "O 2.06, O 2.11, O 2.52", "guest's_Bader_charge_e": 1.45, "cell's_moment_μB": 1.0, "guest's_Hirshfeld_moment_μB": 0.74, "highest_filled_level": {"over_the_film's_valence_edge_eV": 0.57, "share_on_the_guest": 0.66}, "lowest_empty_level": {"over_the_film's_valence_edge_eV": 2.26, "share_on_the_guest": 0.64}, "atoms_within_3.6_Å_of_the_guest_xyz": "O 0.15 1.16 1.70; O -1.32 -1.47 0.76; O 0.93 -0.18 -2.34; O 2.70 0.76 -0.62; Si 2.49 -0.26 -1.87; Si 1.11 0.83 3.03; Si -2.66 -1.20 1.70"}}}, "+3": {"mean_from_its_crystal_eV": {"r²SCAN": 1.6, "r²SCAN+rVV10": 1.35, "PBEsol": 1.44}, "mean_from_the_free_atom_eV": {"r²SCAN": -0.94, "r²SCAN+rVV10": -1.44, "PBEsol": -1.66, "HSE06": -1.39, "DD-PBE0": -1.69}, "r²SCAN_lowest_sites": {"cell 1": {"from_its_crystal_eV": 1.88, "charge_correction_in_that_eV": 1.6, "film's_bonds_changed": {"broken": {"Hf–O": 2}, "made": {"Hf–O": 3}}, "neighbours_Å": "O 2.00, O 2.12, O 2.29, O 2.38", "guest's_Bader_charge_e": 2.07, "cell's_moment_μB": 0, "atoms_within_3.6_Å_of_the_guest_xyz": "O 1.72 -0.96 -0.31; O 0.62 1.92 -0.64; O 0.25 0.69 2.17; O -0.23 -0.30 -2.35; O 0.08 -2.50 1.45; O -2.53 0.52 -1.49; O -2.84 -1.22 0.42; Si -1.57 0.62 -2.77; Si -0.86 1.98 2.51; Si 0.15 3.38 0.04; Si 3.20 -0.32 -1.11; O 2.58 0.79 -2.14; Si 1.50 0.12 3.14; O -2.34 1.68 2.00; O -0.22 3.14 1.59; Hf 2.05 -2.71 1.04; O 2.38 -1.10 2.44; O -0.91 2.08 -2.78; Si -0.18 -1.81 -3.10"}, "cell 2": {"from_its_crystal_eV": 1.17, "charge_correction_in_that_eV": 1.27, "film's_bonds_changed": {"broken": {"Hf–O": 6}, "made": {"Hf–O": 3}}, "neighbours_Å": "O 1.99, O 2.07, O 2.15, O 2.61", "guest's_Bader_charge_e": 2.08, "cell's_moment_μB": 0, "lowest_empty_level": {"over_the_film's_valence_edge_eV": 3.52, "share_on_the_guest": 0.38}, "atoms_within_3.6_Å_of_the_guest_xyz": "O -1.45 -1.06 -0.85; O -0.18 -1.61 1.29; O 1.13 -1.53 -1.01; O -1.80 1.54 -1.11; O -1.51 1.42 1.80; O 1.66 -0.01 2.46; O 2.41 1.69 0.65; Hf -0.40 -2.98 -0.23; O 1.11 2.84 -1.21; Si 2.10 1.48 2.21; Hf -3.01 -0.04 -1.62; Si 1.09 -2.06 -2.55"}, "cell 3": {"from_its_crystal_eV": 1.76, "charge_correction_in_that_eV": 1.56, "film's_bonds_changed": "none", "neighbours_Å": "O 2.05, O 2.05, O 2.12, O 2.45", "guest's_Bader_charge_e": 2.05, "cell's_moment_μB": 0, "lowest_empty_level": {"over_the_film's_valence_edge_eV": 3.28, "share_on_the_guest": 0.43}, "atoms_within_3.6_Å_of_the_guest_xyz": "O -0.31 1.22 -1.61; O 0.80 -1.21 -1.45; O -1.63 -1.24 -0.53; O 1.28 2.05 0.41; O 0.43 -2.09 1.93; O -2.77 0.74 0.69; Si -3.11 -0.64 -0.07; Hf -0.70 -2.55 -2.01; O 3.08 0.31 1.23; Hf 0.18 3.25 -0.78; Hf 0.33 0.33 -3.36; O 2.25 0.59 -2.59; Si 2.84 1.88 0.84; O 2.67 -2.21 0.63; O -0.93 0.40 3.42"}}}, "+4": {"mean_from_its_crystal_eV": {"r²SCAN": 4.6, "r²SCAN+rVV10": 4.33, "PBEsol": 4.35}, "mean_from_the_free_atom_eV": {"r²SCAN": 2.06, "r²SCAN+rVV10": 1.54, "PBEsol": 1.25, "HSE06": 1.5, "DD-PBE0": 1.15}, "r²SCAN_lowest_sites": {"cell 1": {"from_its_crystal_eV": 4.07, "charge_correction_in_that_eV": 2.16, "film's_bonds_changed": {"broken": {"Hf–O": 2, "Si–O": 1}, "made": {"Hf–O": 4, "Si–O": 1}}, "neighbours_Å": "O 1.95, O 2.00, O 2.01, O 2.12, O 2.45", "guest's_Bader_charge_e": 2.39, "cell's_moment_μB": 1.0, "guest's_Hirshfeld_moment_μB": 0.37, "highest_filled_level": {"over_the_film's_valence_edge_eV": -0.89, "share_on_the_guest": 0.31}, "lowest_empty_level": {"over_the_film's_valence_edge_eV": 0.27, "share_on_the_guest": 0.35}, "atoms_within_3.6_Å_of_the_guest_xyz": "O 1.13 1.57 -0.30; O 1.60 -1.01 0.64; O 0.60 -0.50 -1.85; O -1.14 -1.31 1.22; O 0.70 0.76 2.22; Si -1.21 -2.86 0.59; Hf 1.93 1.05 -2.28; Si 1.80 -2.65 0.31; O 0.32 -3.31 0.36; Hf 1.71 2.42 1.61; Hf -0.93 -0.06 3.28; O -3.20 0.33 -1.20; O -2.01 -2.84 -0.81"}, "cell 2": {"from_its_crystal_eV": 4.57, "charge_correction_in_that_eV": 2.21, "film's_bonds_changed": {"broken": {"Hf–O": 6}, "made": {"Hf–O": 3}}, "neighbours_Å": "O 2.02, O 2.05, O 2.15", "guest's_Bader_charge_e": 2.09, "cell's_moment_μB": 1.0, "guest's_Hirshfeld_moment_μB": 0.01, "atoms_within_3.6_Å_of_the_guest_xyz": "O -1.48 -1.05 -0.89; O -0.20 -1.61 1.26; O 1.14 -1.51 -1.01; O -1.82 1.57 -1.16; O -1.50 1.42 1.73; O 1.64 -0.01 2.39; O 2.41 1.69 0.60; Hf -0.37 -3.00 -0.25; O 1.12 2.81 -1.28; Si 2.11 1.48 2.17; Hf -2.99 0.02 -1.65; Si 1.15 -2.04 -2.55; Hf 0.58 -1.50 3.21"}, "cell 3": {"from_its_crystal_eV": 5.17, "charge_correction_in_that_eV": 2.89, "film's_bonds_changed": {"made": {"Hf–O": 2}}, "neighbours_Å": "O 1.96, O 2.04, O 2.04, O 2.24, O 2.31", "guest's_Bader_charge_e": 2.45, "cell's_moment_μB": 1.0, "guest's_Hirshfeld_moment_μB": 0.37, "highest_filled_level": {"over_the_film's_valence_edge_eV": -1.4, "share_on_the_guest": 0.29}, "lowest_empty_level": {"over_the_film's_valence_edge_eV": -0.4, "share_on_the_guest": 0.34}, "atoms_within_3.6_Å_of_the_guest_xyz": "O 0.86 -1.23 -1.27; O -1.61 -1.14 -0.53; O -0.31 1.23 -1.61; O 1.14 1.86 0.50; O 0.40 -1.68 1.52; O -2.76 0.83 0.70; Si -3.10 -0.55 -0.06; O 2.99 0.19 1.24; Hf -0.70 -2.49 -2.06; Hf 0.13 3.25 -0.78; Si 2.77 1.76 0.88; Hf 0.30 0.38 -3.39; O 2.21 0.59 -2.64"}}}}, "notes_on_the_results": {"doubts": ["At charge +4 in cell 2, in r²SCAN, r²SCAN+rVV10, PBEsol, HSE06 and DD-PBE0, a hole lies in the film, or in a new bond between its anions."]}, "run_times": ["the guest's starting places, by geometry alone, 3 runs: 6 to 7 s each on 4 vCPUs (AMD EPYC 9755).", "relaxations with a learned potential, and not DFT, 36 runs (109 atoms): 5 to 22 s each on one shared H100.", "relaxations at each charge, in r²SCAN at the searches' cutoff, in our DFT code, 3 runs (109 atoms): 201 to 251 s each on one H100.", "relaxations at each charge, in r²SCAN at the searches' cutoff, in our DFT code, 19 runs (109 atoms): 236 to 3,288 s each on 4 vCPUs (AMD EPYC 9755).", "relaxations of the film with the guest taken out, in r²SCAN at the searches' cutoff, in our DFT code, 7 runs (108 atoms): 159 to 1,009 s each on 4 vCPUs (AMD EPYC 9755).", "single points in r²SCAN, with the search for lower states, in our DFT code, 6 runs (108 atoms): 88 to 517 s each on 8 vCPUs (AMD EPYC 9755).", "single points in r²SCAN, then r²SCAN+rVV10, then PBEsol, with the search for lower states, in our DFT code, 21 runs (108 to 109 atoms): 146 to 516 s each on 8 vCPUs (AMD EPYC, AMD EPYC 9755).", "single points in HSE06, then DD-PBE0, with the search for lower states, in our DFT code, 3 runs (108 atoms): 18 to 23 s each on one H200.", "single points in HSE06, then DD-PBE0, with the search for lower states, in our DFT code, 18 runs (109 atoms): 18 to 46 s each on one H100.", "the free atom in r²SCAN, in our DFT code (1 atoms): 38 s on 8 vCPUs (AMD EPYC).", "the free atom in r²SCAN+rVV10, in our DFT code (1 atoms): 64 s on 8 vCPUs (AMD EPYC).", "the free atom in PBEsol, in our DFT code (1 atoms): 25 s on 8 vCPUs (AMD EPYC).", "the free atom in HSE06, in our DFT code (1 atoms): 30 s on 8 vCPUs (AMD EPYC).", "the free atom in DD-PBE0, in our DFT code (1 atoms): 49 s on 8 vCPUs (AMD EPYC 9755).", "the guest's own crystal, relaxed in r²SCAN, in our DFT code (2 atoms): 23 s on 8 vCPUs (AMD EPYC).", "the guest's own crystal, relaxed in r²SCAN+rVV10, in our DFT code (2 atoms): 21 s on 8 vCPUs (AMD EPYC).", "the guest's own crystal, relaxed in PBEsol, in our DFT code (2 atoms): 15 s on 8 vCPUs (AMD EPYC)."]}